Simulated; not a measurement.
{"formula": "MnNi9Sn2", "space_group": "P4/mmm", "property": "magnetocrystalline anisotropy and orbital moments", "method": {"name": "r²SCAN with spin–orbit coupling, in the projected form, by second variation, summed by tetrahedra", "program": "dft", "known_error": "On 20 ferromagnetic metals in our tests, given their measured structures and orders, it had the measured easy direction for 16 and the anisotropy constant within a factor of two for 10, but another order can reverse its sign. r²SCAN has no unique form for spins that can tilt. On 60 random magnets with small cells, in the DFT code but with smearing, older PAW data and coarser k-meshes, the spin–orbit part in its multicollinear form, which we trust less, differed from the projected form's by a median of 21%, and had the other sign for 6. In the projected form, second variation came within 10% of self-consistent runs for 56 of the 58 of those that had both."}, "notes": ["These values belong to the calculated collinear order, which may well not be the real one, and another order would have others.", "The anisotropy is for 0 K, and includes the dipolar energy. We haven't tested the orbital moments against measurements.", "An element's sites are numbered as they come in the structure.", "The remaining notes are on the crystal's structure and ground state.", "r²SCAN can give a metal moments that are too large, or that the real one lacks, and can choose the wrong order."], "caution": "The crystal's structure or ground state is in some doubt; see the notes after the results.", "values": {"anisotropy_constant_MJ_per_m3": -0.29, "anisotropy_energy_meV_per_magnetic_atom": -0.043, "easy_plane_at_right_angles_to": "c", "direction_is_clear_of_the_k_point_error": true, "field_that_turns_it_out_of_the_plane_T": 1.3, "spin_magnetisation_T": 0.54, "orbital_moments_μB": {"spins along c": {"Mn": 0.014, "Ni1": 0.039, "Ni2": 0.014, "Ni3": 0.007, "Ni4": 0.032}, "spins along a": {"Mn": 0.016, "Ni1": 0.039, "Ni2": 0.01, "Ni3": 0.018, "Ni4": 0.028}}}, "structure": {"cell": {"a": 3.656, "c": 10.89}, "sites": [["Mn", "1a", 0, 0, 0], ["Ni", "1c", 0.5, 0.5, 0], ["Ni", "2e", 0, 0.5, 0.5], ["Ni", "2h", 0.5, 0.5, 0.331], ["Ni", "4i", 0, 0.5, 0.1564], ["Sn", "2g", 0, 0, 0.3274]], "relaxed_in": "r²SCAN", "starting_structure": "a calculated one from the Alexandria database"}, "ground_state": {"method": "r²SCAN", "program": "dft", "energy_above_hull_meV_per_atom": 22, "magnetic_order": "ferromagnetic", "kind_of_order_is_decided_in_this_method": false}, "notes_on_the_results": {"notes": ["Spin–orbit coupling is added to the collinear state by second variation. In r²SCAN the spin moments within atomic spheres are Mn 3.60, Ni1 0.73, Ni2 0.17, Ni3 0.22, Ni4 0.54 μB. The magnetic atoms are taken to be those of Mn, Ni1 and Ni4.", "The spins lie in the plane at right angles to c. Along c they cost 0.043 meV per magnetic atom more, so K = −0.285 MJ/m³, to within about 0.047 from the k-points and how they are summed.", "In meV per magnetic atom, the energy along a less that along c is made of −0.0158 from spin–orbit coupling in second variation with smearing, −0.0083 from removing the smearing and −0.0191 from the dipolar fields between the atoms (without a sample's shape). Half the change in each element's spin–orbit energy is Mn +0.0090, Ni +0.0046, Sn −0.0245. That splits what two elements cause together equally between them, and would add up to the first part if second order were exact. The shares leave out what removing the smearing adds, so they are at best a rough guide to which element causes the anisotropy.", "Orbital moments are means over a site's atoms, projected on orthogonalised (Löwdin) atomic orbitals, in second variation, and positive where parallel to the atom's spin.", "As a magnet it has no easy axis, and so no magnetic hardness.", "The dipolar part is summed over the spin density of the run without spin–orbit coupling. It leaves out each atom's field on itself, taking an atom to be all the points that lie nearest to it. With touching spheres as the atoms, it would be −0.0190 meV per magnetic atom, in place of −0.0191.", "In its projected form, r²SCAN sees the spin density only along the direction that is being tested, so a tilt of the spins away from that direction has no exchange field.", "The finest k-mesh has 2,304 points. The directions' energies are summed on it by tetrahedra, which have no smearing but converge more slowly with the k-mesh. The density, the spin and orbital moments and the elements' shares have a Gaussian smearing of 0.1 eV. The PAW data and the cutoff, of 528 eV, are the defaults of the DFT code.", "The remaining notes are on the crystal's structure and ground state.", "The magnetic order is undecided, since the lowest states are too close to rank with confidence."]}, "run_times": {"this_property": ["r²SCAN single point (12 atoms, 288 k-points, spin-polarised): 29 s on 4 vCPUs (Intel Xeon).", "NumPy and SciPy, dipolar sum over the spin density: 6 s on 4 vCPUs (Intel Xeon).", "r²SCAN single point with force-theorem magnetic anisotropy, continued from the converged state (12 atoms, 288 k-points, 2,304-point k-mesh for the non-self-consistent bands, spin-polarised): 4.2 min on 4 vCPUs (Intel Xeon).", "Together these used 19 vCPU-minutes."]}}